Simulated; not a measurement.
{"material": "amorphous Sc₂O₃ on monolayer WSe₂", "family": "amorphous insulators on monolayer channels", "design": {"channel": "WSe2", "host": "Sc", "guest": null, "share": 0.3, "nitrogen": 0}, "what": "one periodic stack of amorphous Sc₂O₃ and monolayer WSe₂, with two interfaces", "formula": "Sc50W12H8O79Se24", "method": "A stack is periodic, with one perfect trigonal prismatic sheet of 12 formula units between the two faces of a film of the insulator. The film was melted and quenched alone by the learned potential PET-MAD, with every mass set to 25 u, and four hydrogens on each face, which extra anions balance (two H₂O in an oxide). Restraints kept it within 21 Å, the anions apart, and each hydrogen on an anion near its face. That potential, with D3's dispersion, laid the sheet on the film and set the stack's height. Then r²SCAN+rVV10 relaxed its atoms for up to about eight steps at Γ, and r²SCAN at one other k-point lined up the sheet and the film's middle by the potentials at their atoms. The insulator's edges are medians over 6 cells of the glass alone, which PET-MAD quenched and r²SCAN relaxed. They are from PBE0 with 1/ε∞ of exact exchange, in one snapshot of PET-MAD's zero-point and 300 K vibrations. The sheet is cut from the 2H crystal, as r²SCAN+rVV10 relaxes that. Its edges are the free sheet's in HSE06, each moved as spin–orbit coupling moves r²SCAN's. The code is our DFT code, but for the crystal, the spin–orbit shifts and the glass's ε∞, which are VASP's.", "check_against_measurements": {"summary": "This method failed its check, against 20 barriers for holes by photoemission on MoS₂ and WS₂ of one or more layers. A change of insulator was 1.31 eV off (root mean square), where 0.5 was allowed and predicting no change gives 1.28. The values were 1.0 eV off, and the worst, one each of TiO₂ and ZnO, 2.5 eV. Three changes of channel on silica were 0.95 eV off, against 0.57. Six conduction edges by internal photoemission were from 0.4 eV too low to 1.4 eV too high. These figures are from before hydrogen was tethered to the anions in the melt. The channel's gap, which the barrier for electrons subtracts, is unchecked, as are the density, the permittivity and the bonds.", "properties": {}}, "caveats": ["The barriers rest on the dipoles of the film's faces, which the potential and the assumed amount of hydrogen set, and the standard errors leave that out. The potential feels no long-range field, and nothing keeps a film unpolarised. So a stack's barriers are for the film's middle, between faces whose own can differ by 2 eV. An insulator that is grown on a sheet may meet it quite differently, and its screening of the sheet's gap isn't included.", "A stack has a gap if r²SCAN gives it over 0.3 eV at its one k-point. The others are averaged in, and the mean is unsound if they are the majority.", "By our own rule, a cell is partly crystallised if its cations' strongest Bragg peak is over half a perfect crystal's. Glassy ones have 0.15 to 0.4 of it, and some lie between.", "The hybrid's gaps of these glasses can miss those of real films by about 2 eV either way. Silica's is 9.9 eV against a measured 8.9 (Afanas'ev and Stesmans, 2000).", "The quick quench leaves defects in some films, such as molecules of water, or silicon with under four anions."], "this_stack": {"electron_barrier_ev": 2.198, "hole_barrier_ev": 1.816, "r2scan_gap_at_one_k_point_ev": 2.288}, "mean_of_all_stacks": {"electron_barrier_ev": 1.898, "hole_barrier_ev": 2.117, "percent_with_a_gap": 100.0}, "partly_crystallised": false, "strongest_bragg_peak_of_the_cations": 0.477, "closest_pair_across_without_hydrogen": {"atoms": "Se–O", "angstrom": 2.96}, "hydrogens_on_no_anion": 0, "quench_ps": 14.4, "structure_from_learned_potential": {"lattice_angstrom": [[11.424, 0.0, 0.0], [-5.712, 9.894, 0.0], [0.0, 0.0, 23.276]], "sites_fractional": [["W", 0.1948, 0.7103, 0.0582], ["Se", 0.8624, 0.3776, 0.987], ["Se", 0.864, 0.3797, 0.1298], ["W", 0.3623, 0.0443, 0.0586], ["Se", 0.029, 0.7113, 0.9867], ["Se", 0.029, 0.7108, 0.1301], ["W", 0.1964, 0.211, 0.0578], ["Se", 0.8632, 0.8779, 0.9869], ["Se", 0.862, 0.8769, 0.1305], ["W", 0.3625, 0.5459, 0.0571], ["Se", 0.0287, 0.2106, 0.9874], ["Se", 0.0302, 0.2119, 0.1296], ["W", 0.5295, 0.8775, 0.0584], ["Se", 0.1942, 0.5439, 0.9863], ["Se", 0.1963, 0.5445, 0.1295], ["W", 0.5304, 0.3795, 0.0576], ["Se", 0.196, 0.0435, 0.9869], ["Se", 0.1958, 0.0449, 0.1297], ["W", 0.6966, 0.7114, 0.0581], ["Se", 0.3627, 0.3778, 0.986], ["Se", 0.3636, 0.3808, 0.1272], ["W", 0.8623, 0.0432, 0.0588], ["Se", 0.5306, 0.7122, 0.9865], ["Se", 0.5286, 0.7102, 0.1295], ["W", 0.6974, 0.2119, 0.059], ["Se", 0.3624, 0.8772, 0.9873], ["Se", 0.3621, 0.877, 0.1296], ["W", 0.8629, 0.5452, 0.0582], ["Se", 0.5304, 0.2114, 0.9876], ["Se", 0.5298, 0.2129, 0.1294], ["W", 0.0286, 0.8772, 0.0586], ["Se", 0.6968, 0.545, 0.9862], ["Se", 0.6959, 0.5447, 0.1295], ["W", 0.0293, 0.3787, 0.0585], ["Se", 0.6964, 0.0449, 0.9873], ["Se", 0.6957, 0.0439, 0.1302], ["O", 0.6441, 0.8619, 0.708], ["Sc", 0.081, 0.7082, 0.3388], ["O", 0.3364, 0.7674, 0.7581], ["O", 0.8474, 0.7266, 0.3664], ["Sc", 0.1164, 0.2698, 0.7594], ["O", 0.6494, 0.0753, 0.6553], ["Sc", 0.5574, 0.671, 0.674], ["Sc", 0.2397, 0.5024, 0.6425], ["O", 0.5434, 0.8432, 0.5421], ["O", 0.6647, 0.929, 0.8365], ["Sc", 0.4895, 0.7267, 0.4662], ["Sc", 0.6604, 0.7189, 0.3662], ["Sc", 0.4548, 0.8756, 0.3613], ["Sc", 0.2876, 0.04, 0.3305], ["O", 0.7565, 0.4848, 0.4467], ["O", 0.3728, 0.6909, 0.8572], ["Sc", 0.0584, 0.0594, 0.4916], ["Sc", 0.8892, 0.2228, 0.5597], ["Sc", 0.9753, 0.8934, 0.7162], ["O", 0.3981, 0.4748, 0.6791], ["Sc", 0.7895, 0.0523, 0.4153], ["Sc", 0.4858, 0.905, 0.694], ["O", 0.3443, 0.9584, 0.3928], ["O", 0.1025, 0.8866, 0.3123], ["O", 0.1351, 0.145, 0.7011], ["Sc", 0.6498, 0.2482, 0.6415], ["O", 0.8761, 0.9893, 0.7583], ["O", 0.9842, 0.0586, 0.4154], ["O", 0.7775, 0.2351, 0.2483], ["O", 0.3103, 0.7111, 0.4473], ["O", 0.975, 0.5816, 0.7426], ["O", 0.6204, 0.4186, 0.7978], ["Sc", 0.6187, 0.2828, 0.409], ["Sc", 0.3556, 0.1296, 0.5275], ["Sc", 0.2541, 0.5707, 0.3748], ["O", 0.4703, 0.2222, 0.3467], ["O", 0.1799, 0.1379, 0.3377], ["Sc", 0.7822, 0.6137, 0.6108], ["O", 0.5428, 0.0301, 0.7609], ["O", 0.9525, 0.7836, 0.6428], ["O", 0.9157, 0.8694, 0.5208], ["Sc", 0.8757, 0.6966, 0.4552], ["O", 0.5278, 0.6314, 0.7662], ["Sc", 0.4716, 0.3969, 0.6159], ["O", 0.2267, 0.5585, 0.5601], ["Sc", 0.1627, 0.738, 0.7138], ["O", 0.0225, 0.205, 0.841], ["Sc", 0.9348, 0.4044, 0.2888], ["O", 0.0518, 0.2101, 0.535], ["O", 0.9316, 0.5821, 0.2822], ["O", 0.1141, 0.5966, 0.6506], ["O", 0.1536, 0.9099, 0.728], ["O", 0.5188, 0.2762, 0.4817], ["O", 0.7398, 0.2285, 0.8415], ["O", 0.9019, 0.2174, 0.3582], ["O", 0.6404, 0.5103, 0.6783], ["Sc", 0.4715, 0.9006, 0.8262], ["Sc", 0.2276, 0.4017, 0.5137], ["Sc", 0.6003, 0.0392, 0.5053], ["Sc", 0.7502, 0.398, 0.526], ["O", 0.4071, 0.7083, 0.6475], ["Sc", 0.9569, 0.4176, 0.6987], ["O", 0.4739, 0.6968, 0.3731], ["O", 0.6811, 0.7205, 0.6069], ["O", 0.9374, 0.3981, 0.5122], ["O", 0.6236, 0.4778, 0.5558], ["O", 0.5978, 0.0389, 0.3151], ["O", 0.5757, 0.4982, 0.3756], ["Sc", 0.9397, 0.3693, 0.4212], ["O", 0.2677, 0.7286, 0.3283], ["Sc", 0.4371, 0.3698, 0.3179], ["Sc", 0.3325, 0.5797, 0.782], ["Sc", 0.2906, 0.0699, 0.6772], ["O", 0.3012, 0.3865, 0.7959], ["O", 0.3189, 0.288, 0.2423], ["O", 0.4152, 0.5254, 0.4853], ["Sc", 0.0403, 0.5597, 0.5687], ["Sc", 0.7057, 0.8123, 0.7828], ["Sc", 0.163, 0.2537, 0.3994], ["O", 0.5856, 0.9296, 0.4317], ["O", 0.2725, 0.4015, 0.3392], ["O", 0.0176, 0.3212, 0.6306], ["O", 0.178, 0.0524, 0.5985], ["O", 0.9054, 0.6322, 0.5397], ["Sc", 0.8012, 0.056, 0.6886], ["Sc", 0.6054, 0.2122, 0.2808], ["Sc", 0.7957, 0.0899, 0.2899], ["O", 0.7941, 0.049, 0.5063], ["Sc", 0.3497, 0.7895, 0.5787], ["O", 0.4603, 0.0592, 0.8589], ["O", 0.6744, 0.7056, 0.457], ["O", 0.8245, 0.7332, 0.758], ["O", 0.6639, 0.6509, 0.2718], ["O", 0.0433, 0.5079, 0.3631], ["O", 0.7493, 0.3569, 0.3414], ["O", 0.9085, 0.2272, 0.7417], ["Sc", 0.4646, 0.4093, 0.7534], ["O", 0.2802, 0.3504, 0.5916], ["O", 0.8803, 0.034, 0.6166], ["O", 0.7673, 0.9239, 0.3466], ["O", 0.3289, 0.9035, 0.6515], ["O", 0.1694, 0.758, 0.5484], ["O", 0.1779, 0.975, 0.4939], ["Sc", 0.9778, 0.9597, 0.3346], ["Sc", 0.5871, 0.2229, 0.7824], ["O", 0.2476, 0.2341, 0.4696], ["O", 0.6034, 0.4197, 0.2653], ["Sc", 0.562, 0.4894, 0.4685], ["O", 0.4551, 0.2136, 0.6119], ["Sc", 0.0612, 0.8502, 0.5683], ["Sc", 0.8271, 0.1187, 0.8158], ["O", 0.0734, 0.3787, 0.2525], ["O", 0.6952, 0.2093, 0.5591], ["Sc", 0.7617, 0.538, 0.3224], ["O", 0.3972, 0.0777, 0.2538], ["O", 0.1296, 0.3962, 0.4368], ["O", 0.1593, 0.4589, 0.7307], ["O", 0.7371, 0.3296, 0.7206], ["O", 0.9621, 0.0718, 0.2692], ["O", 0.0545, 0.7317, 0.4258], ["O", 0.4313, 0.2171, 0.7297], ["O", 0.406, 0.9807, 0.5237], ["Sc", 0.136, 0.2574, 0.2702], ["Sc", 0.7768, 0.5335, 0.7464], ["Sc", 0.2387, 0.8424, 0.4619], ["Sc", 0.1014, 0.18, 0.6182], ["O", 0.8281, 0.4389, 0.6161], ["Sc", 0.7558, 0.8814, 0.5559], ["O", 0.7278, 0.2057, 0.4423], ["H", 0.6248, 0.5328, 0.2568], ["H", 0.7089, 0.7096, 0.2396], ["H", 0.3372, 0.2211, 0.2258], ["H", 0.3727, 0.0065, 0.2261], ["H", 0.419, 0.0644, 0.894], ["H", 0.068, 0.223, 0.8774], ["H", 0.4024, 0.6664, 0.8916], ["H", 0.6844, 0.1934, 0.8756]]}, "structure_after_r2scan": {"lattice_angstrom": [[11.424, 0.0, 0.0], [-5.712, 9.894, 0.0], [0.0, 0.0, 23.276]], "sites_fractional": [["W", 0.247, 0.7309, 0.0548], ["Se", 0.9147, 0.3981, 0.9836], ["Se", 0.9141, 0.3988, 0.1277], ["W", 0.4144, 0.065, 0.0543], ["Se", 0.0809, 0.7312, 0.9828], ["Se", 0.081, 0.7319, 0.1269], ["W", 0.2495, 0.2328, 0.0545], ["Se", 0.9144, 0.8988, 0.9826], ["Se", 0.9141, 0.8972, 0.1268], ["W", 0.4135, 0.5653, 0.0542], ["Se", 0.0813, 0.2323, 0.9843], ["Se", 0.0824, 0.2314, 0.127], ["W", 0.582, 0.8992, 0.0545], ["Se", 0.2447, 0.5631, 0.9835], ["Se", 0.2478, 0.5652, 0.1275], ["W", 0.5818, 0.3992, 0.054], ["Se", 0.2475, 0.0652, 0.9827], ["Se", 0.2474, 0.0648, 0.1259], ["W", 0.7482, 0.7318, 0.0543], ["Se", 0.4149, 0.3992, 0.982], ["Se", 0.4165, 0.401, 0.1253], ["W", 0.9141, 0.064, 0.0553], ["Se", 0.5813, 0.7321, 0.9828], ["Se", 0.5811, 0.7318, 0.1261], ["W", 0.7483, 0.2317, 0.0554], ["Se", 0.4142, 0.8976, 0.9828], ["Se", 0.4145, 0.8984, 0.1261], ["W", 0.9147, 0.565, 0.055], ["Se", 0.582, 0.2318, 0.9829], ["Se", 0.5806, 0.2317, 0.1263], ["W", 0.0804, 0.8979, 0.0545], ["Se", 0.7489, 0.5654, 0.9825], ["Se", 0.748, 0.5655, 0.1263], ["W", 0.0807, 0.3986, 0.056], ["Se", 0.7491, 0.0662, 0.9831], ["Se", 0.7479, 0.0644, 0.1272], ["O", 0.6293, 0.8493, 0.7097], ["Sc", 0.0704, 0.704, 0.3392], ["O", 0.3329, 0.7737, 0.7627], ["O", 0.8332, 0.7175, 0.3664], ["Sc", 0.0919, 0.2619, 0.7617], ["O", 0.6282, 0.066, 0.6577], ["Sc", 0.5435, 0.6624, 0.6755], ["Sc", 0.2247, 0.4965, 0.6448], ["O", 0.5303, 0.8419, 0.5433], ["O", 0.6525, 0.9121, 0.8438], ["Sc", 0.4741, 0.7219, 0.4684], ["Sc", 0.6491, 0.7159, 0.3702], ["Sc", 0.4398, 0.869, 0.3625], ["Sc", 0.2763, 0.0431, 0.3307], ["O", 0.7515, 0.4826, 0.4512], ["O", 0.3696, 0.6872, 0.8595], ["Sc", 0.0433, 0.0548, 0.4906], ["Sc", 0.8772, 0.2155, 0.5619], ["Sc", 0.9607, 0.8882, 0.7189], ["O", 0.3812, 0.4652, 0.6812], ["Sc", 0.7743, 0.0498, 0.4148], ["Sc", 0.4769, 0.8986, 0.6989], ["O", 0.3312, 0.956, 0.3924], ["O", 0.0915, 0.8835, 0.3145], ["O", 0.1137, 0.1379, 0.7035], ["Sc", 0.6342, 0.241, 0.6432], ["O", 0.8559, 0.9798, 0.7593], ["O", 0.9708, 0.0574, 0.4143], ["O", 0.763, 0.2277, 0.2483], ["O", 0.2971, 0.7083, 0.448], ["O", 0.9604, 0.5757, 0.7439], ["O", 0.6041, 0.4082, 0.8004], ["Sc", 0.6029, 0.2965, 0.4068], ["Sc", 0.3416, 0.1258, 0.5285], ["Sc", 0.2405, 0.5643, 0.3761], ["O", 0.4544, 0.2278, 0.3433], ["O", 0.1587, 0.1327, 0.3347], ["Sc", 0.7696, 0.6093, 0.6128], ["O", 0.5835, 0.0338, 0.7685], ["O", 0.9357, 0.7831, 0.6443], ["O", 0.902, 0.8663, 0.5218], ["Sc", 0.8642, 0.6904, 0.4565], ["O", 0.5129, 0.6197, 0.7681], ["Sc", 0.4572, 0.3899, 0.6174], ["O", 0.2156, 0.5547, 0.562], ["Sc", 0.1502, 0.7306, 0.7176], ["O", 0.989, 0.2001, 0.8406], ["Sc", 0.9202, 0.3966, 0.2901], ["O", 0.0393, 0.2033, 0.5366], ["O", 0.9229, 0.5793, 0.2802], ["O", 0.1032, 0.5957, 0.6524], ["O", 0.1387, 0.9012, 0.7291], ["O", 0.5036, 0.2741, 0.4831], ["O", 0.7251, 0.2299, 0.8461], ["O", 0.8813, 0.214, 0.358], ["O", 0.6263, 0.5056, 0.6804], ["Sc", 0.4657, 0.895, 0.83], ["Sc", 0.212, 0.3956, 0.5146], ["Sc", 0.5876, 0.0407, 0.5039], ["Sc", 0.7379, 0.3897, 0.5275], ["O", 0.3938, 0.7043, 0.6513], ["Sc", 0.9401, 0.4118, 0.699], ["O", 0.4599, 0.6892, 0.3767], ["O", 0.6665, 0.7145, 0.6075], ["O", 0.9253, 0.3919, 0.514], ["O", 0.6123, 0.4709, 0.5588], ["O", 0.5848, 0.0279, 0.3154], ["O", 0.5677, 0.4783, 0.3823], ["Sc", 0.9225, 0.3662, 0.4224], ["O", 0.2558, 0.7217, 0.3285], ["Sc", 0.4379, 0.3935, 0.3153], ["Sc", 0.3192, 0.5707, 0.7849], ["Sc", 0.2778, 0.0593, 0.6777], ["O", 0.2832, 0.3777, 0.7972], ["O", 0.3162, 0.2927, 0.2415], ["O", 0.4003, 0.5201, 0.4868], ["Sc", 0.0297, 0.5559, 0.5703], ["Sc", 0.6924, 0.8015, 0.7861], ["Sc", 0.1513, 0.2507, 0.3981], ["O", 0.573, 0.9248, 0.4322], ["O", 0.2687, 0.4025, 0.3402], ["O", 0.0131, 0.3232, 0.6309], ["O", 0.1661, 0.0464, 0.6014], ["O", 0.8952, 0.6301, 0.5428], ["Sc", 0.7821, 0.0463, 0.6903], ["Sc", 0.5907, 0.1995, 0.2822], ["Sc", 0.7835, 0.0838, 0.2895], ["O", 0.7811, 0.0469, 0.5053], ["Sc", 0.3393, 0.7893, 0.5823], ["O", 0.4306, 0.0516, 0.8462], ["O", 0.6617, 0.7006, 0.4602], ["O", 0.812, 0.7257, 0.761], ["O", 0.6145, 0.6177, 0.2881], ["O", 0.029, 0.5041, 0.3643], ["O", 0.7357, 0.359, 0.34], ["O", 0.8913, 0.2207, 0.7392], ["Sc", 0.447, 0.3992, 0.7554], ["O", 0.2686, 0.3419, 0.5917], ["O", 0.8625, 0.0344, 0.6161], ["O", 0.7551, 0.9173, 0.3473], ["O", 0.3214, 0.9016, 0.6557], ["O", 0.1594, 0.7561, 0.5509], ["O", 0.1627, 0.9701, 0.4959], ["Sc", 0.9639, 0.955, 0.3339], ["Sc", 0.5729, 0.2154, 0.7854], ["O", 0.2314, 0.2278, 0.4692], ["O", 0.5984, 0.3917, 0.2573], ["Sc", 0.5496, 0.4864, 0.4733], ["O", 0.4411, 0.2072, 0.6136], ["Sc", 0.0463, 0.8453, 0.5693], ["Sc", 0.7879, 0.1053, 0.8139], ["O", 0.0589, 0.3676, 0.2551], ["O", 0.6833, 0.2025, 0.5615], ["Sc", 0.7519, 0.5406, 0.3157], ["O", 0.3846, 0.0697, 0.2536], ["O", 0.1145, 0.3895, 0.4367], ["O", 0.1451, 0.4578, 0.7335], ["O", 0.7222, 0.3251, 0.7217], ["O", 0.9465, 0.0644, 0.2673], ["O", 0.0432, 0.7289, 0.4272], ["O", 0.4202, 0.2057, 0.7307], ["O", 0.393, 0.9793, 0.524], ["Sc", 0.1249, 0.2467, 0.2678], ["Sc", 0.7609, 0.5251, 0.7487], ["Sc", 0.2273, 0.8405, 0.4627], ["Sc", 0.0889, 0.1735, 0.6198], ["O", 0.8185, 0.4326, 0.6185], ["Sc", 0.7403, 0.877, 0.5561], ["O", 0.7083, 0.2068, 0.4426], ["H", 0.5893, 0.4346, 0.2236], ["H", 0.6346, 0.676, 0.2551], ["H", 0.3404, 0.2267, 0.229], ["H", 0.3574, 0.9922, 0.2291], ["H", 0.3703, 0.0592, 0.8726], ["H", 0.0329, 0.2119, 0.8771], ["H", 0.4156, 0.6673, 0.8894], ["H", 0.7573, 0.2935, 0.877]]}, "definitions": "The barrier for holes is the channel's valence edge less the insulator's, and that for electrons is the insulator's conduction edge less the channel's. By our own rule, the glass's valence edge passes over one filled level for every 20 anions, which in oxides usually puts it 0.2 to 0.7 eV under the highest, and with nitrogen can put it further. Its conduction edge passes over up to as many empty levels that are spread over fewer than ten atoms.", "run_times": ["r²SCAN and HSE06 on the channel in our DFT code, 2 runs (3 to 12 atoms): 24 to 45 s each on 16 vCPUs (AMD EPYC, Intel Xeon).", "melt, quench and vibrations of the glass with PET-MAD, 6 runs (105 atoms): 959 to 2,937 s each on 4 vCPUs (AMD EPYC, Intel Xeon).", "r²SCAN relaxation of the glass in our DFT code, 6 runs (105 atoms): 75 to 466 s each on 16 vCPUs (AMD EPYC, Intel Xeon).", "levels of the glass in our DFT code, once with HSE06 and twice with dielectric-dependent PBE0, 6 runs (105 atoms): 253 to 497 s each on 16 vCPUs (AMD EPYC).", "melt and quench of the film with PET-MAD, 16 runs (137 atoms): 1,564 to 3,142 s each on 4 vCPUs (AMD EPYC).", "relaxation of the sheet on the film with PET-MAD and D3, 16 runs (173 atoms): 366 to 597 s each on 4 vCPUs (AMD EPYC, Intel Xeon).", "r²SCAN+rVV10 relaxation of the stack in our DFT code, 16 runs (173 atoms): 78 to 291 s each on 16 vCPUs (AMD EPYC, Intel Xeon)."]}